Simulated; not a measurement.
{"formula": "La13Au2", "space_group": "P-1", "property": "Bader charges", "method": {"name": "r²SCAN, with Bader's analysis of the density", "program": "our DFT code", "known_error": "In our tests on over 100 crystals, our DFT code's and VASP's mean charges of an element differed by 0.01 e in the median, and by about 0.3 e at most, in perchlorates, where our DFT code's match a calculation with all the electrons."}, "notes": ["Sites are numbered by element in the order of the structure's list, and are given only where an element's atoms differ by 0.05 e or more.", "A Bader charge is not an oxidation state: in a salt it's usually smaller, and in an alloy it also counts how the atoms share the space.", "Our own script averages the atoms' charges, and gives any maximum of the density on a bond between two like atoms of a non-metal or metalloid to those atoms.", "Electrons between the atoms, as in an electride, count as an atom's unless the density has a maximum there.", "The values leave out spin–orbit coupling."], "caution": "The crystal's structure or ground state is in some doubt; see the notes after the results.", "values": {"mean_charges_e": {"La": 0.3, "Au": -1.93}, "charges_of_unlike_sites_e": {"La1": 0.11, "La2": 0.53, "La3": 0.51, "La4": -0.12, "La5": 0.41, "La6": 0.21, "La7": 0.35}, "mean_basin_volumes_Å3": {"La": 34.8, "Au": 36.2}}, "structure": {"cell": {"a": 6.707, "b": 8.793, "c": 9.809, "alpha": 68.4, "beta": 77.91, "gamma": 81.22}, "sites": [["La", "1a", 0, 0, 0], ["La", "2i", 0.0488, 0.4275, 0.6967], ["La", "2i", 0.2163, 0.1732, 0.2371], ["La", "2i", 0.2531, 0.5976, 0.951], ["La", "2i", 0.2625, 0.9867, 0.6397], ["La", "2i", 0.4764, 0.3615, 0.4227], ["La", "2i", 0.4732, 0.7892, 0.1602], ["Au", "2i", 0.1264, 0.7793, 0.4446]], "relaxed_in": "r²SCAN", "starting_structure": "a calculated one from the Alexandria database"}, "ground_state": {"method": "r²SCAN", "program": "our DFT code", "energy_above_hull_meV_per_atom": 36, "magnetic_order": "antiferromagnetic"}, "notes_on_the_results": {"notes": ["The remaining notes are on the crystal's structure and ground state.", "DFT often gives a metal weak moments that the real one lacks, so this one's may not be real."]}, "run_times": {"this_property": ["Our DFT code, r²SCAN single point with Bader charges (15 atoms, 180 k-points, spin-polarised): 22 min on 16 vCPUs (AMD EPYC).", "Our DFT code, r²SCAN single point with Bader charges (15 atoms, 180 k-points, spin-polarised): 37 min on 32 vCPUs (Intel Xeon).", "Together these used 26 vCPU-hours."]}}